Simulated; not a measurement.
{"formula": "Ba2SrZn3", "space_group": "P4/mmm", "property": "optical response and colour of a metal", "method": {"name": "r²SCAN", "program": "dft", "known_error": "In our tests on 21 metals, its reflectance near 633 nm missed the measured one by 4 percentage points in the median, but by 19 to 28 in copper, TiN and AuAl₂, and in an earlier test by 38 in VN."}, "notes": ["The spectrum is that of independent particles, without local fields or spin–orbit coupling. The free electrons' damping isn't calculated, but taken as 0.1 eV. The transitions between bands are smeared by 0.1 eV, and their lifetimes, which would smooth peaks and dips, are left out.", "A reflectance is a flat surface's at normal incidence, and the colour is that of its mirror reflection in daylight. They and ε are means over polarisations. The film is free-standing and has that mean ε, and the sunlight is AM1.5G. The sphere is far smaller than the wavelength, and a value for a range is a mean over photon energy. The dip is the lowest clear local minimum from 390 to 750 nm, and its place is only rough.", "The lowest plasmon is taken as the first energy at which ε₁ rises through zero with an ε₂ under 2, or under 5 if that zero is sharp. The strongest peak of energy loss can lie far higher. Over 8 eV ε₁ often grazes zero, so the plasmon can be many eV wide, and another zero could have counted. Its energy hasn't been tested against measurement."], "structure": {"cell": {"a": 4.009, "c": 12.017}, "sites": [["Ba", "2g", 0, 0, 0.328], ["Sr", "1a", 0, 0, 0], ["Zn", "1d", 0.5, 0.5, 0.5], ["Zn", "2h", 0.5, 0.5, 0.1527]], "relaxed_in": "r²SCAN", "starting_structure": "a calculated one from the Alexandria database"}, "values": {"unscreened_plasma_energy_of_free_electrons_eV": 4.49, "least_unscreened_plasma_energy_over_polarisations_eV": 4.07, "polarisation_of_plasmon_and_onset": "across c", "lowest_plasmon_eV": 8.71, "interband_onset_eV": null, "reflectance_percent": {"450 nm": 65, "550 nm": 59, "633 nm": 58, "650 nm": 57}, "permittivity_at_633_nm": {"ε1": -5.9, "ε2": 12}, "dip_in_reflectance": {"wavelength_nm": 670, "reflectance_percent": 57}, "interband_ε2": {"0.5 eV": 46, "0.75 eV": 38, "1 eV": 28, "1.25 eV": 17, "1.5 eV": 10, "2 eV": 11, "3 eV": 3.2, "5 eV": 3.2}, "plasmonic_quality_−ε1/ε2_at_633_nm": 0.5, "colour_CIELAB": {"L*": 82, "a*": -1, "b*": -4, "C*": 4}, "sunlight_absorbed_by_an_opaque_piece_percent": 34, "daylight_through_a_10_nm_film_percent": 37, "width_of_hyperbolic_range_eV": 0.0, "absorption_of_a_small_sphere_in_water_um2_per_um3": {"400 to 700 nm": 39, "700 to 1350 nm": 7.2}, "mean_interband_ε2_from_800_to_2500_nm": 27}, "ground_state": {"method": "r²SCAN", "program": "dft", "energy_above_hull_meV_per_atom": 42, "magnetic_order": "none"}, "notes_on_the_results": {"notes": ["The free electrons' plasma energy is 4.49 eV (4.7 across c and 4.1 along c). The plasmon is given for light polarised across c, where the crystal conducts best. That polarisation's ε₁ first rises through zero at 3.73 eV, but with an ε₂ of 3.5 that is too damped to count as a plasmon. With such a loss a zero counts only if its width is under a fifth of its energy, and this one's width is 1.33 eV. The lowest zero that is sharp, or has little loss, is the plasmon at 8.71 eV.", "Up to 8 eV, the mean ε₂ of the transitions between bands has a local peak of 6.4 at 4.3 eV. For light polarised across c, the ε₂ of the transitions between bands is already over 1 at 0.3 eV, the lowest energy that is looked at, so no onset is given. A clear window, in which it stays under 1 just above the plasmon, is looked for only where the plasmon lies under 5 eV.", "Between 0.5 and 5 eV, a small sphere of it in water absorbs with its most prominent peak at 3.04 eV, where its cross-section for each volume is 98 μm² per μm³ and ε is −3.6 + 3.3i for the polarisation that absorbs most. By 5 eV that cross-section has risen further, to 151. The sphere's plasmon needs ε₁ near −3.5 and a small ε₂.", "From 3.96 eV to 4.23 eV, ε₁ is negative for one polarisation and positive for another. But to count as hyperbolic it has to be larger in size than ε₂ in both, and no such range is 0.05 eV wide. Within that stretch it comes nearest at 4.04 eV, where ε is 0.76 + 5.1i across c and −1.0 + 6.7i along c."]}, "run_times": {"this_property": ["r²SCAN single point with independent-particle optics (6 atoms, 324 k-points, 162-point k-mesh for the optics, 103 bands, k·p interpolation between the k-points): 62 s on 4 vCPUs (AMD EPYC)."]}}